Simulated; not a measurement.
{"formula": "CrUMoO6", "space_group": "P-31c", "property": "Bader charges", "method": {"name": "r²SCAN+U (U = 1 eV on Cr, 1 eV on uranium and 2.7 eV on Mo), with Bader's analysis of the density", "program": "our DFT code", "known_error": "In our tests on over 100 crystals, our DFT code's and VASP's mean charges of an element differed by 0.01 e in the median, and by about 0.3 e at most, in perchlorates, where our DFT code's match a calculation with all the electrons."}, "notes": ["A Bader charge is not an oxidation state: in a salt it's usually smaller, and in an alloy it also counts how the atoms share the space.", "Our own script averages the atoms' charges, and gives any maximum of the density on a bond between two like atoms of a non-metal or metalloid to those atoms.", "The values leave out spin–orbit coupling.", "The remaining notes are on the crystal's structure and ground state.", "The gap in r²SCAN+U may be too narrow, but a U on Mo or W can also open a gap in a crystal that is really a metal.", "r²SCAN+U can choose the wrong magnetic order, or give one to a crystal that really has none."], "values": {"mean_charges_e": {"Cr": 1.87, "U": 2.98, "Mo": 2.09, "O": -1.16}, "mean_basin_volumes_Å3": {"Cr": 7.7, "U": 14.2, "Mo": 12.7, "O": 12.2}}, "structure": {"cell": {"a": 5.271, "c": 8.968}, "sites": [["Cr", "2c", "1/3", "2/3", 0.25], ["U", "2d", "2/3", "1/3", 0.25], ["Mo", "2b", 0, 0, 0], ["O", "12i", 0.0146, 0.3472, 0.1313]], "relaxed_in": "r²SCAN+U (U = 1 eV on Cr, 1 eV on uranium and 2.7 eV on Mo)", "starting_structure": "a calculated one from the Alexandria database"}, "ground_state": {"method": "r²SCAN+U", "program": "our DFT code", "energy_above_hull_meV_per_atom": 133, "magnetic_order": "ferromagnetic"}, "run_times": {"this_property": ["Our DFT code, r²SCAN+U single point with Bader charges (18 atoms, 192 k-points, spin-polarised): 27 s on 16 vCPUs (Intel Xeon)."]}}